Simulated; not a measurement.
{"formula": "Cu2MnIn", "space_group": "Fm-3m", "property": "relaxed structure and ground state", "method": {"name": "SCAN", "program": "VASP 6.6.1", "in_general": "The crystal is relaxed with density functional theory in VASP, a plane-wave PAW code, using SCAN, a meta-GGA functional, with spin. DFT starts from a learned potential's guess (PET-MAD or PET-OMat) where that lies near the starting structure, and from the starting structure too where the guess goes far. A few collinear magnetic orders are tried wherever a moment survives, and the relaxation keeps the starting symmetry unless such an order lowers it. All this is at 0 K, for perfectly ordered crystals, without zero-point energy, spin–orbit coupling, a Hubbard U or long-range dispersion forces. VASP gives the energies, forces and stresses, and our own optimiser moves the atoms and the cell, with the stress corrected for the finite cutoff."}, "structure": {"cell": {"a": 6.146}, "sites": [["Cu", "8c", 0.25, 0.25, 0.25], ["Mn", "4a", 0, 0, 0], ["In", "4b", 0.5, 0.5, 0.5]], "relaxed_in": "SCAN", "starting_structure": "a measured one from the Crystallography Open Database", "before_relaxation": {"space_group": "Fm-3m", "cell": {"a": 6.187}, "sites": [["Cu", "8c", 0.25, 0.25, 0.25], ["Mn", "4a", 0, 0, 0], ["In", "4b", 0.5, 0.5, 0.5]]}}, "values": {"volume_Å3_per_atom": 14.51, "density_g_per_cm3": 8.49, "formation_energy_eV_per_atom": -0.05, "band_gap_eV": 0.0, "magnetic_order": "ferromagnetic", "net_spin_moment_μB_per_formula_unit": 4.05, "largest_atomic_spin_moment_μB": 3.99}, "measured": ["Measured at an unlisted temperature: a = 6.187 Å (Physica Status Solidi, Sectio A: Applied Research 3, 959, 1970; COD 1524976). The relaxed volume is 2.0% smaller."], "notes_on_the_results": {"notes": ["Relaxed Cu₂MnIn: space group Fm-3m, 4 atoms in the primitive cell, 14.51 Å³ per atom, 8.49 g/cm³", "Neighbours: Cu has 4 In at 2.66 Å, 4 Mn at 2.66 Å and 6 Cu at 3.07 Å. Mn has 8 Cu at 2.66 Å and 6 In at 3.07 Å. In has 8 Cu at 2.66 Å and 6 Mn at 3.07 Å.", "Formation energy: −0.050 eV per atom, from fcc Cu (space group Fm-3m), antiferromagnetic δ-Mn (space group Im-3m, not its usual form) and tetragonal In (space group I4/mmm).", "Magnetism: ferromagnetic, with a net moment of 4.05 μB per formula unit (μ₀M = 0.814 T). The moments within atomic spheres, whose radii are about 0.4 of each atom's shortest bond and so grow with it, are Mn 3.99, In −0.05 μB.", "This is the lowest state found from five collinear starts. On the structure relaxed from parallel spins, rougher runs with fewer k-points give the states these energies in meV per Mn, by the share of Mn–Mn pairs that are opposed: parallel, 0; 2/3 at 4.34 Å and none at 6.14 Å, +51; 1/3 at 4.34 Å and 1/3 at 6.14 Å, +72; half at 4.34 Å and all at 6.14 Å, +157. With each relaxed and with the full k-points, the best other state lies 78 meV per Mn higher. The list leaves out further states, from +165 up.", "Band gap (SCAN): none, so it is a metal. The density of states at the Fermi level, averaged over about 0.1 eV, is 0.33 per eV per atom. Its spin polarisation is 21%, in favour of the minority spin."]}, "run_times": {"this_calculation": ["VASP, SCAN single point, 5 runs (spin-polarised, light settings): from 87 s (4 atoms, 5×5×5 k-mesh) to 9.0 min (8 atoms, 256 k-points) on 4 vCPUs (Intel Xeon), summing to 23 min.", "VASP, SCAN single point, 5 runs (spin-polarised): from 7.8 min to 35 min (both of those: 8 atoms, 392 k-points) on 16 vCPUs, summing to 81 min.", "The learned potential PET-OMat, finite-difference Hessian to precondition DFT's relaxation, 5 runs: from 7 s (4 atoms) to 11 s (8 atoms) on 4 vCPUs (Intel Xeon), summing to 42 s.", "VASP, SCAN relaxation, 6 runs (spin-polarised): from 4.5 min (4 atoms, 7×7×7 k-mesh, 3 steps) to 86 min (8 atoms, 392 k-points, 4 steps) on 16 vCPUs, summing to 3.5 h.", "VASP, SCAN single point with band energies (4 atoms, 12×12×12 k-mesh, bands at 72 k-points, spin-polarised): 6.3 min on 16 vCPUs (AMD EPYC).", "Together these used 81 vCPU-hours."]}}